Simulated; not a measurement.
{"formula": "Ti3NbS6", "space_group": "R-3", "property": "Bader charges", "method": {"name": "r²SCAN, with Bader's analysis of the density", "program": "our DFT code", "known_error": "In our tests on over 100 crystals, our DFT code's and VASP's mean charges of an element differed by 0.01 e in the median, and by about 0.3 e at most, in perchlorates, where our DFT code's match a calculation with all the electrons."}, "notes": ["A Bader charge is not an oxidation state: in a salt it's usually smaller, and in an alloy it also counts how the atoms share the space.", "Our own script averages the atoms' charges, and gives any maximum of the density on a bond between two like atoms of a non-metal or metalloid to those atoms.", "Electrons between the atoms, as in an electride, count as an atom's unless the density has a maximum there.", "The remaining notes are on the crystal's structure and ground state.", "r²SCAN can give a metal moments that are too large, or that the real one lacks, and can choose the wrong order."], "caution": "The crystal's structure or ground state is in some doubt; see the notes after the results.", "structure": {"cell": {"a": 5.984, "c": 17.544}, "sites": [["Ti", "3a", 0, 0, 0], ["Ti", "6c", 0, 0, 0.3336], ["Nb", "3b", 0, 0, 0.5], ["S", "18f", 0.0015, 0.3378, 0.5846]], "relaxed_in": "r²SCAN", "starting_structure": "a calculated one from the Open Quantum Materials Database"}, "values": {"mean_charges_e": {"Ti": 1.71, "Nb": 1.6, "S": -1.12}, "mean_basin_volumes_Å3": {"Ti": 9.2, "Nb": 13.5, "S": 23.4}}, "ground_state": {"method": "r²SCAN", "program": "our DFT code", "energy_above_hull_meV_per_atom": 87, "magnetic_order": "antiferromagnetic", "kind_of_order_is_decided_in_this_method": false}, "notes_on_the_results": {"notes": ["The remaining notes are on the crystal's structure and ground state.", "The magnetic order is undecided, since the lowest states are too close to rank with confidence."]}, "run_times": {"this_property": ["Our DFT code, r²SCAN single point with Bader charges (20 atoms, 392 k-points, spin-polarised): 84 s on 16 vCPUs (Intel Xeon)."]}}